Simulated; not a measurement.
{"formula": "Ca2Pt4Sn3", "space_group": "Cmce", "property": "plasma frequency and Fermi velocity", "method": {"name": "r²SCAN", "program": "The DFT code and BoltzTraP2 26.3.1", "known_error": "In our tests on 28 metals, its plasma frequencies missed the measured ones by 13% in the median and were mostly too high, most of all in the magnets Fe and FeSn, at 1.7 and 2.6 times the measured."}, "notes": ["BoltzTraP2 interpolated the bands from 1808 irreducible k-points. The sums over the Fermi surface are at 300 K, without spin–orbit coupling. The plasma frequency is Drude's, unscreened. All electrons are taken to have one mean free path λ, which isn't calculated. Correlations that make electrons heavier are left out."], "values": {"plasma_frequency_eV": 4.03, "rms_fermi_velocity_1e5_m_per_s": 5.66, "resistivity_times_mean_free_path_1e-16_ohm_m2": 18.4, "lowest_plasma_frequency_eV": 3.76, "highest_plasma_frequency_eV": 4.29, "resistivity_times_mean_free_path_along_best_axis_1e-16_ohm_m2": 17.3, "resistivity_times_mean_free_path_along_worst_axis_1e-16_ohm_m2": 20.3}, "structure": {"cell": {"a": 6.053, "b": 16.424, "c": 7.447}, "sites": [["Ca", "8f", 0, 0.0959, 0.4055], ["Pt", "8e", 0.25, 0.4275, 0.25], ["Pt", "8f", 0, 0.1695, 0.0209], ["Sn", "4a", 0, 0, 0], ["Sn", "8e", 0.25, 0.26, 0.25]], "relaxed_in": "r²SCAN", "starting_structure": "a calculated one from the Alexandria database"}, "ground_state": {"method": "r²SCAN", "program": "dft", "energy_above_hull_meV_per_atom": 43, "magnetic_order": "none"}, "notes_on_the_results": {"notes": ["The plasma frequency is 4.29 eV along b, 4.02 along a and 3.76 along c, with a root mean square of 4.03. On their own k-mesh, these sums have 0.40 states per eV and atom at the Fermi level.", "The resistivity times λ is 17.3 × 10⁻¹⁶ Ω m² along b, 17.9 along a and 20.3 along c, with a harmonic mean of 18.4."]}, "run_times": {"this_property": ["r²SCAN single point with band energies, 11 runs (18 atoms, 144 k-points): from 17 s (bands at 50 k-points) to 2.2 min (bands at 320 k-points) on 16 vCPUs, summing to 13 min.", "BoltzTraP2, band interpolation and Boltzmann transport, 5 runs (18 atoms, 8 bands): from 3 s (50 irreducible k-points) to 17 s (1,808 irreducible k-points) on 4 vCPUs (Intel Xeon), summing to 33 s.", "Together these used 3.4 vCPU-hours."]}}